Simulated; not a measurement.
{"material": "amorphous SiO₂/largely crystalline HfO₂ with an oxide layer of Te, at 10.9×10¹⁴ cations/cm²", "family": "thinner and thicker dipole layers between amorphous silica and largely crystalline hafnia", "design": {"dopant": "Te", "codopant": null, "share": 50, "cations": 12}, "added_cations_1e14_per_cm2": {"Te": 10.88}, "method": "Learned potentials made this structure. NEP89 quenched the two films, and PET-MAD relaxed them, and then, with every mass set to 25 u, melted the middle of the stack at 5000 K, held it at 3200 K for 4.5 ps, cooled it to 1400 K in 9 ps and then to 100 K, and relaxed it. r²SCAN at 500 eV (PAW, Γ point, dipole correction) then relaxed it for up to 12 steps, towards 0.12 eV/Å. Atoms tagged 0 stayed where the potentials put them, and those tagged 2 moved as one body. The undoped stacks' and crystalline oxides' values were calculated beforehand in the DFT code, with the same PAW files. A threshold shift is the vacuum step of a blank, which is the same stack with a layer of HfO₂, less this stack's. The blank's layer has as many cations as this one. What HSE06 adds to the blank is taken from a blank with eight. No cell was tested for whether bonds still join the silica to the hafnia.", "check_against_measurements": "At this dose the method failed its check. With La, Al and Y, mean shifts from the blank were 0.37 V off, where predicting no shift gives 0.29, though the three came out in the measured order. From the stack with no layer, which wasn't the check's zero, they were 0.20 V off. The measured values were interpolated or scaled from other doses, and the other elements and quantities are unchecked at this one. No measured shift was compared for Te.", "limits": "There is no silicon channel, gate metal or fixed charge, and the layer was put at the interface by hand. The potentials have no explicit long-range electrostatics. PET-MAD's energies favour large dipoles more than r²SCAN's do, so it probably exaggerates differences between layers. The slab's free faces can set its gap. The melt's height is fixed by an assumed volume for each oxide, which the added thickness mostly repeats.", "note": "This is one small glass. Its step scatters from glass to glass by 0.6 to 1.2 V, depending on the layer, so only the mean of many is a prediction. A state's shares are as the DFT code divides it among the atoms, and another division would give other shares.", "zero_of_the_shifts": "The blank only adds HfO₂ to HfO₂, which should shift nothing, yet its vacuum step lies 0.41 ± 0.05 V from that of the stack with no layer, for an unknown cause. So the zero of these shifts is unsure by about that much, and those from the blank were mostly more negative than the measured ones.", "threshold_shift_of_all_cells_V": {"mean": -0.941, "standard_error": 0.08, "cells": 128, "mean_from_the_stack_with_no_layer": -0.531}, "r2SCAN": {"vacuum_step_hafnia_less_silica_eV": -3.634, "slab_gap_eV": 0.637, "highest_filled_state_shares": {"Si": 0.07, "O": 0.93, "Hf": 0.0, "Te": 0.0}, "lowest_empty_state_shares": {"Si": 0.01, "O": 0.44, "Hf": 0.02, "Te": 0.53}, "threshold_shift_V": 1.781, "largest_force_left_eV_per_angstrom": 0.102, "dopants": {"Te": {"effective_coordination_number": 3.46, "oxygen_bond_angstrom": 1.949, "share_of_its_oxygens_on_Si": 0.17, "share_of_its_oxygens_on_Hf": 0.37}}, "Si_O_Si_bridges": 45, "oxygens_on_one_Si": 6, "O_O_bonds": 0}, "structure_from_the_learned_potentials": {"cell_angstrom": [10.5, 10.5, 32.0], "elements": "Si O O O O O O Si O Si O O Si O Si Si O O O O O O O Si O Si Si Si O Si O O Si O Si O O O Si Si O O O O O O Si Si O O O O O O Si Si O O O O O Si Si O O O O Si O Si O Si Hf O O Hf O O Hf Hf Hf O O Hf O O Hf O O O O O O Hf Hf O O Hf O O O O O O O O Hf O O Hf O O Hf Hf O O Hf O O O O O O Hf O Hf O O O Hf O O O Hf Hf Hf Hf O O O O O Hf Hf O O O O Te Te Te O Te O Te O O Te Te O O O O Te Te O O O O O O O O O Te Te O O O Te", "tags": "111010101010111010011001010101100011111010010110000111001101001101000001211112221112221121212212111211121112221221221211222121111212212121212222111111111111111111111111111111111111", "positions_angstrom": [[5.51, 1.662, 13.403], [2.312, 6.625, 11.643], [3.737, 4.532, 10.949], [4.388, 4.452, 6.304], [2.831, 4.289, 15.448], [7.135, 4.186, 6.237], [1.855, 3.088, 11.957], [8.097, 5.47, 6.613], [6.839, 1.012, 12.655], [2.338, 1.19, 6.048], [6.499, 1.05, 10.058], [5.652, 2.505, 7.682], [3.841, 7.763, 8.757], [7.156, 6.962, 9.826], [8.546, 5.247, 11.75], [0.326, 8.301, 8.674], [7.68, 9.274, 11.15], [5.387, 7.601, 8.282], [7.51, 8.94, 7.215], [5.381, 7.432, 12.6], [4.205, 8.15, 10.303], [2.685, 3.723, 8.016], [7.8, 0.941, 7.806], [0.675, 3.65, 10.889], [9.202, 10.196, 5.66], [6.643, 0.036, 11.326], [0.176, 9.542, 5.991], [2.663, 5.643, 10.389], [9.549, 5.746, 5.912], [3.41, 2.993, 11.316], [9.039, 6.786, 11.48], [5.148, 8.707, 6.02], [6.307, 1.23, 8.453], [0.181, 9.492, 7.605], [1.698, 8.136, 11.626], [6.17, 2.865, 14.313], [9.34, 8.327, 9.356], [2.826, 8.638, 7.95], [7.273, 5.438, 9.261], [5.132, 10.328, 6.276], [7.45, 5.485, 13.002], [1.743, 5.409, 6.076], [5.978, 4.854, 8.518], [1.202, 4.977, 10.156], [0.517, 6.892, 7.883], [3.357, 2.077, 9.96], [6.359, 6.601, 13.595], [0.481, 6.482, 6.309], [0.49, 7.967, 5.524], [2.345, 2.781, 5.591], [3.814, 0.568, 5.731], [3.218, 6.254, 9.035], [1.202, 8.46, 10.111], [9.84, 4.16, 11.802], [2.765, 4.144, 6.446], [6.256, 7.944, 6.951], [7.653, 4.572, 10.579], [7.314, 7.648, 14.436], [8.501, 5.274, 8.188], [4.509, 2.4, 12.328], [6.557, 0.323, 5.613], [7.849, 10.387, 6.544], [4.446, 8.547, 11.795], [0.664, 9.756, 16.781], [1.267, 0.123, 5.419], [0.828, 2.556, 9.661], [5.297, 0.058, 7.902], [2.272, 2.344, 8.762], [1.971, 1.234, 7.632], [5.749, 4.013, 7.128], [7.004, 6.656, 6.333], [8.314, 7.896, 10.473], [10.036, 2.133, 26.146], [7.144, 0.377, 22.9], [2.961, 1.625, 16.594], [0.461, 5.576, 22.432], [0.773, 2.754, 14.997], [3.638, 3.881, 26.572], [2.196, 7.38, 25.051], [4.787, 5.63, 26.139], [2.934, 0.529, 21.139], [9.971, 7.367, 22.608], [4.608, 3.853, 22.656], [10.035, 5.632, 26.154], [6.036, 5.631, 24.554], [6.078, 0.38, 26.52], [8.433, 0.417, 21.246], [6.974, 2.093, 20.913], [8.887, 7.383, 26.581], [7.126, 3.828, 22.864], [8.89, 0.389, 26.581], [1.905, 0.486, 22.914], [8.888, 3.88, 26.576], [4.785, 9.127, 26.144], [0.415, 2.164, 22.5], [0.786, 9.125, 24.569], [6.998, 9.206, 20.822], [7.167, 9.14, 18.662], [0.076, 4.854, 16.518], [0.83, 3.883, 26.519], [7.192, 7.393, 22.866], [9.583, 5.561, 20.853], [4.292, 5.536, 20.892], [3.314, 9.129, 24.757], [9.823, 3.896, 22.719], [4.604, 0.104, 22.284], [3.113, 3.801, 21.145], [8.566, 2.133, 24.757], [0.83, 0.382, 26.519], [7.452, 7.382, 25.047], [1.901, 3.874, 22.864], [3.638, 7.38, 26.571], [10.037, 9.131, 26.156], [5.772, 5.562, 22.433], [8.565, 9.134, 24.77], [3.31, 5.63, 24.755], [0.475, 9.165, 22.429], [0.793, 2.131, 24.563], [8.126, 3.525, 19.039], [9.872, 0.372, 22.75], [0.784, 5.635, 24.567], [3.317, 2.129, 24.762], [6.079, 3.887, 26.519], [5.675, 2.096, 22.426], [3.639, 0.378, 26.575], [5.912, 9.108, 22.502], [4.578, 0.783, 14.389], [7.79, 1.999, 16.686], [8.001, 0.502, 19.059], [7.453, 0.383, 25.053], [2.036, 7.256, 22.787], [8.564, 5.633, 24.766], [6.078, 7.377, 26.515], [8.451, 7.264, 21.096], [7.45, 3.883, 25.047], [8.376, 3.886, 21.154], [4.785, 2.13, 26.151], [7.082, 5.592, 20.976], [6.039, 2.137, 24.569], [8.317, 8.577, 16.829], [0.829, 7.382, 26.529], [6.039, 9.126, 24.562], [2.2, 3.88, 25.046], [2.202, 0.379, 25.048], [9.541, 9.181, 20.912], [0.496, 8.409, 12.711], [6.269, 10.036, 16.964], [5.423, 5.733, 14.638], [2.609, 1.75, 14.667], [1.044, 8.91, 18.376], [1.951, 2.142, 18.202], [5.135, 8.925, 18.911], [7.68, 9.38, 15.213], [1.909, 9.262, 21.004], [6.95, 2.177, 18.534], [2.61, 6.85, 15.0], [4.941, 7.894, 16.209], [1.054, 4.648, 14.857], [9.416, 6.505, 16.854], [2.663, 0.547, 19.01], [0.322, 7.111, 17.968], [10.055, 7.1, 15.195], [4.263, 2.124, 20.924], [4.353, 9.402, 17.224], [0.724, 8.866, 14.623], [1.805, 5.568, 20.866], [3.0, 3.489, 18.937], [4.659, 7.499, 22.34], [9.465, 9.697, 14.5], [2.959, 8.926, 12.351], [9.511, 2.116, 20.971], [8.156, 7.505, 19.123], [1.638, 0.192, 14.334], [2.754, 8.181, 17.997], [7.236, 3.572, 15.691], [3.099, 7.109, 21.096], [1.696, 2.177, 20.925], [5.224, 9.945, 11.781], [5.995, 3.919, 16.997], [3.982, 6.091, 15.964]]}, "structure_after_r2SCAN": {"cell_angstrom": [10.5, 10.5, 32.0], "elements": "Si O O O O O O Si O Si O O Si O Si Si O O O O O O O Si O Si Si Si O Si O O Si O Si O O O Si Si O O O O O O Si Si O O O O O O Si Si O O O O O Si Si O O O O Si O Si O Si Hf O O Hf O O Hf Hf Hf O O Hf O O Hf O O O O O O Hf Hf O O Hf O O O O O O O O Hf O O Hf O O Hf Hf O O Hf O O O O O O Hf O Hf O O O Hf O O O Hf Hf Hf Hf O O O O O Hf Hf O O O O Te Te Te O Te O Te O O Te Te O O O O Te Te O O O O O O O O O Te Te O O O Te", "tags": "111010101010111010011001010101100011111010010110000111001101001101000001211112221112221121212212111211121112221221221211222121111212212121212222111111111111111111111111111111111111", "positions_angstrom": [[5.564, 1.602, 13.296], [2.306, 6.62, 11.608], [3.779, 4.561, 10.915], [4.388, 4.452, 6.304], [3.272, 4.232, 15.201], [7.135, 4.186, 6.237], [1.94, 3.097, 11.932], [8.097, 5.47, 6.613], [6.92, 0.969, 12.603], [2.338, 1.19, 6.048], [6.521, 1.023, 10.051], [5.652, 2.505, 7.682], [3.818, 7.785, 8.687], [7.164, 6.93, 9.865], [8.614, 5.193, 11.707], [0.326, 8.301, 8.674], [7.747, 9.231, 11.173], [5.387, 7.601, 8.282], [7.51, 8.94, 7.215], [5.422, 7.35, 12.538], [4.144, 8.161, 10.27], [2.685, 3.723, 8.016], [7.8, 0.941, 7.806], [0.723, 3.623, 10.884], [9.202, 10.196, 5.66], [6.709, -0.01, 11.284], [0.176, 9.542, 5.991], [2.677, 5.644, 10.341], [9.549, 5.746, 5.912], [3.484, 3.013, 11.252], [9.095, 6.738, 11.464], [5.148, 8.707, 6.02], [6.307, 1.23, 8.453], [0.181, 9.492, 7.605], [1.772, 8.158, 11.543], [6.21, 2.804, 14.237], [9.352, 8.306, 9.359], [2.836, 8.658, 7.874], [7.28, 5.419, 9.257], [5.132, 10.328, 6.276], [7.53, 5.419, 12.975], [1.743, 5.409, 6.076], [5.978, 4.854, 8.518], [1.226, 4.951, 10.144], [0.517, 6.892, 7.883], [3.398, 2.083, 9.922], [6.449, 6.564, 13.512], [0.481, 6.482, 6.309], [0.49, 7.967, 5.524], [2.345, 2.781, 5.591], [3.814, 0.568, 5.731], [3.208, 6.27, 8.993], [1.242, 8.488, 10.064], [9.894, 4.113, 11.792], [2.765, 4.144, 6.446], [6.256, 7.944, 6.951], [7.696, 4.531, 10.554], [7.416, 7.635, 14.3], [8.501, 5.274, 8.188], [4.606, 2.408, 12.236], [6.557, 0.323, 5.613], [7.849, 10.387, 6.544], [4.5, 8.497, 11.75], [0.825, 9.981, 16.544], [1.267, 0.123, 5.419], [0.846, 2.521, 9.677], [5.297, 0.058, 7.902], [2.272, 2.344, 8.762], [1.971, 1.234, 7.632], [5.749, 4.013, 7.128], [7.004, 6.656, 6.333], [8.35, 7.852, 10.474], [10.189, 1.917, 25.782], [7.3, 0.162, 22.562], [3.067, 1.583, 16.32], [0.613, 5.376, 22.063], [1.088, 2.949, 14.989], [3.791, 3.666, 26.208], [2.348, 7.164, 24.687], [4.939, 5.414, 25.775], [3.099, 0.34, 20.772], [10.124, 7.157, 22.26], [4.767, 3.652, 22.296], [10.187, 5.416, 25.79], [6.189, 5.415, 24.19], [6.231, 0.164, 26.156], [8.58, 0.214, 20.892], [7.147, 1.899, 20.6], [9.039, 7.167, 26.217], [7.281, 3.626, 22.525], [9.042, 0.173, 26.217], [2.067, 0.28, 22.554], [9.04, 3.665, 26.212], [4.938, 8.912, 25.78], [0.574, 1.949, 22.145], [0.938, 8.91, 24.205], [7.129, 9.074, 20.479], [7.234, 8.996, 18.324], [0.499, 5.046, 16.363], [0.982, 3.668, 26.155], [7.332, 7.183, 22.492], [9.735, 5.364, 20.491], [4.441, 5.338, 20.528], [3.466, 8.913, 24.393], [9.985, 3.692, 22.361], [4.755, -0.092, 21.936], [3.27, 3.6, 20.782], [8.718, 1.917, 24.393], [0.982, 0.166, 26.155], [7.604, 7.166, 24.683], [2.059, 3.677, 22.514], [3.791, 7.164, 26.207], [10.19, 8.916, 25.792], [5.921, 5.358, 22.065], [8.717, 8.918, 24.406], [3.463, 5.415, 24.392], [0.62, 8.95, 22.059], [0.945, 1.915, 24.199], [8.36, 3.294, 18.728], [10.024, 0.152, 22.398], [0.937, 5.419, 24.203], [3.47, 1.913, 24.398], [6.232, 3.671, 26.155], [5.831, 1.888, 22.07], [3.791, 0.162, 26.211], [6.054, 8.911, 22.14], [4.625, 0.714, 14.249], [8.023, 1.838, 16.356], [8.145, 0.33, 18.711], [7.605, 0.167, 24.689], [2.2, 7.052, 22.406], [8.716, 5.418, 24.402], [6.231, 7.161, 26.151], [8.582, 7.042, 20.713], [7.602, 3.668, 24.683], [8.542, 3.668, 20.81], [4.938, 1.914, 25.788], [7.227, 5.351, 20.622], [6.192, 1.921, 24.205], [8.47, 8.579, 16.576], [0.981, 7.167, 26.165], [6.192, 8.91, 24.198], [2.353, 3.664, 24.682], [2.354, 0.163, 24.684], [9.68, 8.96, 20.555], [0.549, 8.536, 12.575], [6.343, 9.905, 16.647], [5.578, 5.677, 14.595], [2.652, 1.815, 14.407], [1.119, 9.084, 18.124], [2.016, 2.053, 17.851], [5.178, 8.941, 18.637], [7.804, 9.393, 14.978], [2.061, 9.07, 20.641], [7.151, 2.026, 18.14], [2.661, 6.596, 15.242], [4.958, 7.777, 16.034], [1.497, 4.881, 14.71], [9.655, 6.519, 16.565], [2.744, 0.464, 18.67], [0.298, 7.324, 17.831], [10.278, 7.169, 14.949], [4.427, 1.926, 20.561], [4.391, 9.347, 16.931], [0.879, 9.042, 14.403], [1.961, 5.371, 20.51], [3.104, 3.347, 18.613], [4.798, 7.305, 21.945], [9.594, 9.762, 14.351], [3.03, 8.871, 12.377], [9.686, 1.895, 20.627], [8.098, 7.296, 18.804], [1.495, 0.395, 13.988], [2.781, 8.26, 17.736], [7.521, 3.448, 15.378], [3.249, 6.902, 20.7], [1.859, 1.983, 20.593], [5.304, 9.879, 11.757], [6.423, 3.865, 16.793], [4.244, 5.87, 15.989]]}, "run_times": ["melt and quench of 2 cells with the learned potential PET-MAD, 64 runs (180 atoms): 2,871 to 10,060 s each on 4 vCPUs (AMD EPYC, Intel Xeon).", "r²SCAN relaxation, 128 runs (180 atoms): 181 to 1,734 s each on 16 vCPUs (AMD EPYC, Intel Xeon).", "HSE06 single point, 4 runs (180 atoms): 1,315 to 2,470 s each on 16 vCPUs (Intel Xeon)."]}